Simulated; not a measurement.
{"formula": "ScSnTaO6", "space_group": "P4_2nm", "property": "dielectric response", "method": {"name": "r²SCAN perturbation theory, at 0 K", "program": "dft", "known_error": "In our tests against measurements, in r²SCAN, electronic permittivities under 5, in transition metals' compounds, were typically 10% off (4 crystals), and static ones from 20 to 40 were 16% off (20, mostly measured at room temperature)."}, "notes": ["The indices and the reflectance, at normal incidence, hold well below the gap and above the vibrations, and the polarisability is by Clausius and Mossotti's relation. A single permittivity is a mean over directions, and the single index and the reflectance follow from the mean electronic permittivity. The principal indices are listed lowest first, and the birefringence is their spread.", "Tensors have x along a and y in the plane of a and b, and a Born tensor is that of the atom at its site's listed position, with a row for each direction of the field. An element's sites are numbered in the structure's order.", "The listed frequencies are harmonic, at Γ and transverse, with each degenerate set given once. Stability away from Γ wasn't calculated.", "The static permittivity is for a cell that keeps its shape, so it leaves out any part from a piezoelectric strain.", "The values leave out spin–orbit coupling.", "The remaining notes are on the crystal's structure and ground state.", "In a wide-gap oxide of Ti, V, Nb, Ta, Mo or W, the gap in r²SCAN is typically 0 to 15% below the measured edge of absorption, by our tests."], "caution": "Some of these results are doubtful; see the notes after them.", "structure": {"cell": {"a": 4.769, "c": 9.457}, "sites": [["Sc", "2a", 0, 0, 0], ["Sn", "2a", 0, 0, 0.3318], ["Ta", "2a", 0, 0, 0.6678], ["O", "4c", 0.1896, 0.1896, 0.5038], ["O", "4c", 0.1945, 0.1945, 0.8228], ["O", "4c", 0.2036, 0.2036, 0.1693]], "relaxed_in": "r²SCAN", "starting_structure": "a calculated one from the Alexandria database"}, "values": {"static_permittivity": 22.2, "electronic_permittivity": 4.53, "ionic_permittivity": 17.7, "refractive_index": 2.13, "principal_refractive_indices": [2.087, 2.087, 2.209], "birefringence": 0.123, "reflectance_below_the_gap": 0.13, "electronic_polarisability_Å3_per_formula_unit": 13.9, "static_permittivity_tensor": [[22.7, 0, 0], [0, 22.7, 0], [0, 0, 21.3]], "electronic_permittivity_tensor": [[4.35, 0, 0], [0, 4.35, 0], [0, 0, 4.88]], "born_charges_e": [{"site": "Sc", "mean": 4.21, "tensor": [[4.03, -0.52, 0], [-0.52, 4.03, 0], [0, 0, 4.56]]}, {"site": "Sn", "mean": 4.61, "tensor": [[4.49, -0.45, 0], [-0.45, 4.49, 0], [0, 0, 4.87]]}, {"site": "Ta", "mean": 6.89, "tensor": [[6.58, -0.71, 0], [-0.71, 6.58, 0], [0, 0, 7.5]]}, {"site": "O1", "mean": -2.62, "tensor": [[-2.36, -1.01, 0.53], [-1.01, -2.36, 0.53], [0.44, 0.44, -3.12]]}, {"site": "O2", "mean": -2.6, "tensor": [[-2.32, -0.99, -0.52], [-0.99, -2.32, -0.52], [-0.49, -0.49, -3.14]]}, {"site": "O3", "mean": -2.64, "tensor": [[-2.86, -1.52, -0.01], [-1.52, -2.86, -0.01], [-0.1, -0.1, -2.2]]}], "infrared_active_frequencies_cm-1": [80, 130, 202, 229, 246, 257, 277, 293, 304, 335, 342, 412, 440, 466, 482, 508, 523, 546, 615, 625, 676, 798], "permittivity_that_each_adds": [0.0, 0.09, 0.83, 6.9, 0.47, 0.55, 0.77, 0.18, 0.79, 0.02, 4.8, 0.03, 0.0, 0.04, 1.32, 0.01, 0.52, 0.05, 0.3, 0.0, 0.02, 0.0], "other_optical_frequencies_cm-1": [130, 135, 200, 223, 230, 321, 325, 382, 409, 462, 549, 623, 666, 701, 823], "highest_polar_longitudinal_frequency_cm-1": 801}, "ground_state": {"method": "r²SCAN", "program": "dft", "energy_above_hull_meV_per_atom": 36, "magnetic_order": "none"}, "notes_on_the_results": {"notes": ["The k-mesh may be coarse for the vibrations. It wasn't refined further, since a small error in their forces would change the static permittivity by under 4%.", "Of the 17.7 that the ions add to the mean permittivity, 6.90 comes from the vibration at 229 cm⁻¹ (kinetic energy 81% O) and 4.80 from that at 342 cm⁻¹ (69% O, 17% Sc and 14% Sn). The lowest vibration that adds 0.1 or more is at 202 cm⁻¹ (47% Ta, 42% Sn and 11% O), and adds 0.83. The polar vibrations' mean frequency, weighted by what each adds and taken over inverse squares, is 272 cm⁻¹.", "The lowest optical vibration's kinetic energy is 70% Ta and 22% Sn, and the highest one's 99% O."]}, "run_times": {"this_property": ["r²SCAN DFPT Γ-point phonons, permittivity and Born charges with their ground state (18 atoms, 75 k-points, further k-points of its own for the field's response): 27 s on 16 vCPUs (AMD EPYC)."]}}